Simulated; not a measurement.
{"conductor": "Mo (bcc)", "boundary": "Σ11 (113)[1-10] symmetric tilt boundary", "disorientation_deg": 50.5, "guest": "S", "series": ["The resistance that guests add to the Σ11 (113)[1-10] symmetric tilt boundary of Mo (bcc)", "The resistance that S adds to conductors' grain boundaries"], "method": "Landauer transmission at zero bias between two semi-infinite perfect crystals, from plane-wave PAW DFT in our DFT code, in r²SCAN, PBEsol and LAK (the meta-GGA of Lebeda, Aschebrock and Kümmel), all on one structure. The junction's potential comes from a slab of 105 atoms, with about 15 Å or more of each crystal, k-points that span 38 Å or more, a Gaussian smearing of 0.1 eV and no search for lower electronic states. Each crystal's potential comes from a bulk run of its own. The plane waves fade out smoothly around 450 eV in r²SCAN, 300 eV in PBEsol and 570 eV in LAK. The conductance per area, G, is averaged over the electrons' energies at 300 K, with the atoms at rest, and is summed over 864 inequivalent k-points in r²SCAN, which the program refined. With G₁ and G₂ the perfect crystals' ballistic conductances, the specific resistance is 1/G − (1/G₁ + 1/G₂)/2, a formula that takes the arriving electrons' directions to be randomised. 1 fΩ m² is 10⁻¹⁵ Ω m². Those sizes and methods are of the cell with 3.04 guests per nm². The clean boundary has the same cutoffs, in its own repeat.", "structure_found_by": "The clean boundary is flat, ordered and at 0 K. 5,109 trials on interatomic potentials, ranked by the learned potential PET-MAD, proposed its forms. r²SCAN relaxed the best in a periodic bicrystal, whose boundaries are about 14 Å apart, and this is the lowest that ended soundly, or the simplest that ties with it. It was then set between two perfect crystals at r²SCAN's lattice, which were held at the offset of that bicrystal's grains, and r²SCAN relaxed the 19 Å between them again, in a slab with about 7 Å or more of each. At 1.01 guests per nm², a learned potential proposed the guest's sites, r²SCAN relaxed 7 of them, and the lowest sound one was taken. Each denser cell starts from that site in a smaller repeat, with no new search, so it needn't be the lowest form at its coverage, and whether it would form wasn't calculated. Every cell was relaxed as a bicrystal with guests at one of its two boundaries, whose grains could part and slide, and then between perfect crystals as the clean one was. The guests are an ordered array, and not a random one. The dilute guest had no moment over 0.1 μB, so no cell has spin.", "tests": "On 15 ordered grain boundaries in 11 conductors, 25 Å of each crystal in the slab changed the resistance by at most 0.5%. Relaxing a region about 10 Å thicker around each of those boundaries changed its resistance by at most 2%. As a second code, SIESTA with TBtrans repeated 200 of our smaller ordered boundaries in PBEsol, on the same structures and by the same formula. Of those, 95 had a guest, and 183 were drawn at random. It gave no result on 2 more. Our DFT code's whole resistance differed from SIESTA's by a median 1.3%, and by at most 20%. In seven null tests, in which the guest was the host's own atom in a shaken supercell, the resistance came within 1.5% of the clean boundary's, and our margin for a real change is twice that. Without the refined run, what the guests add in the main method moved by a median 0.2% of the clean boundary's resistance, and by at most 3%, in 51 cells of 19 cases. A null test at copper's coherent twin was then 3.6% off, so without that run the margin is 7% at a boundary that reflects under a tenth.", "lab_check": "We found no usable measurement of what a known amount of an impurity adds to a boundary's resistance. On elemental metals' clean boundaries this method missed its lab check, as in earlier studies, since real polycrystals resisted up to several times as much.", "the_dilute_site": {"about": "In r²SCAN, PBEsol and RPBE, on r²SCAN's structures, scaled to each method's lattice, at a fixed length and at 0 K. A negative energy favours the boundary over the guest's lowest site in the bulk. In 20 tests, twice the area moved such an energy by about 0.04 eV on average (3 to 6% of the mean size), and by 0.2 eV at most. The lab check above isn't of these energies.", "sort": "an added atom", "distance_from_the_boundary's_plane_A": 0.18, "segregation_energy_eV": {"r²SCAN": -2.78, "PBEsol": -2.47, "RPBE": -2.45}}, "by_coverage": [{"guests_per_nm2": 1.01, "guests'_spacing_along_their_rows_and_between_those_A": [10.0, 9.9], "doubts": ["Some of these results are doubtful; see the notes after them."], "results": {"r²SCAN": {"specific_resistance_fOhm_m2": 0.848, "conductance_per_fOhm_m2": 0.5996, "perfect_crystal's_ballistic_conductance_per_fOhm_m2": 1.22, "percent_of_channels_reflected": 50.9, "program's_estimate_of_the_k_sum's_error_in_the_conductance_percent": 0.8}, "PBEsol": {"specific_resistance_fOhm_m2": 0.806, "conductance_per_fOhm_m2": 0.6252, "perfect_crystal's_ballistic_conductance_per_fOhm_m2": 1.26, "percent_of_channels_reflected": 50.4, "program's_estimate_of_the_k_sum's_error_in_the_conductance_percent": 0.8}, "LAK": {"specific_resistance_fOhm_m2": 0.899, "conductance_per_fOhm_m2": 0.5717, "perfect_crystal's_ballistic_conductance_per_fOhm_m2": 1.18, "percent_of_channels_reflected": 51.4, "program's_estimate_of_the_k_sum's_error_in_the_conductance_percent": 0.7}}, "clean_boundary's_specific_resistance_fOhm_m2": {"r²SCAN": 0.858, "PBEsol": 0.817, "LAK": 0.91}, "added_resistance_fOhm_m2": {"r²SCAN": -0.01, "PBEsol": -0.01, "LAK": -0.011}, "added_as_percent_of_the_clean": {"r²SCAN": -1, "PBEsol": -1, "LAK": -1}, "agreement": "The change is within our margin of 3% in every method.", "in_r²SCAN": {"guest's_neighbours_within_1.25_times_its_shortest_bonds_A": {"Mo": [2.36, 2.36, 2.37, 2.37, 2.37, 2.43, 2.44]}, "widening_over_the_clean_boundary_A": 0.09, "grains'_slide_from_the_start_A": 0.05, "largest_change_in_a_distance_under_3.5_A_from_the_start_A": 0.05, "guest's_Bader_charge_e": -1.29}, "notes_on_the_results": {"doubts": ["In r²SCAN and PBEsol and LAK this cell or the clean one lacks the second, refined self-consistent run, so their difference is less sure.", "In the transmission's longer slab r²SCAN leaves a force of 0.15 eV/Å on a relaxed atom."]}}, {"guests_per_nm2": 3.04, "guests'_spacing_along_their_rows_and_between_those_A": [4.5, 7.4], "doubts": ["Some of these results are doubtful; see the notes after them."], "results": {"r²SCAN": {"specific_resistance_fOhm_m2": 1.18, "conductance_per_fOhm_m2": 0.5004, "perfect_crystal's_ballistic_conductance_per_fOhm_m2": 1.22, "percent_of_channels_reflected": 59.0, "program's_estimate_of_the_k_sum's_error_in_the_conductance_percent": 0.8}, "PBEsol": {"specific_resistance_fOhm_m2": 1.1, "conductance_per_fOhm_m2": 0.5283, "perfect_crystal's_ballistic_conductance_per_fOhm_m2": 1.26, "percent_of_channels_reflected": 58.0, "program's_estimate_of_the_k_sum's_error_in_the_conductance_percent": 0.8}, "LAK": {"specific_resistance_fOhm_m2": 1.28, "conductance_per_fOhm_m2": 0.4694, "perfect_crystal's_ballistic_conductance_per_fOhm_m2": 1.18, "percent_of_channels_reflected": 60.1, "program's_estimate_of_the_k_sum's_error_in_the_conductance_percent": 0.8}}, "clean_boundary's_specific_resistance_fOhm_m2": {"r²SCAN": 0.858, "PBEsol": 0.817, "LAK": 0.91}, "added_resistance_fOhm_m2": {"r²SCAN": 0.321, "PBEsol": 0.281, "LAK": 0.37}, "added_as_percent_of_the_clean": {"r²SCAN": 37, "PBEsol": 34, "LAK": 41}, "agreement": "All 3 methods with a value have it raise the resistance, by 34% to 41%.", "in_r²SCAN": {"guest's_neighbours_within_1.25_times_its_shortest_bonds_A": {"Mo": [2.37, 2.38, 2.41, 2.41, 2.43, 2.44, 2.65]}, "widening_over_the_clean_boundary_A": 0.32, "grains'_slide_from_the_start_A": 0.02, "largest_change_in_a_distance_under_3.5_A_from_the_start_A": 0.82, "guest's_Bader_charge_e": -1.27}, "notes_on_the_results": {"doubts": ["From its start at the searched site the grains slid by 0.0 Å, and neighbours' distances changed by up to 0.8 Å. So the boundary has changed its form, and the added resistance includes that.", "In r²SCAN and PBEsol and LAK this cell or the clean one lacks the second, refined self-consistent run, so their difference is less sure.", "In the transmission's longer slab r²SCAN leaves a force of 0.17 eV/Å on a relaxed atom."]}}], "the_boundary": {"about": "In r²SCAN, for the clean boundary in the periodic bicrystal. A bond joins atoms within 3.8 Å. An atom is disturbed if its neighbours lie, as a root mean square, over a tenth of the shortest bond from their places in either grain.", "lattice_constants_A": [3.151, 3.151, 3.151], "energy_J_m2": 2.032, "excess_volume_A3_per_A2": 0.28, "repeat's_area_A2": 32.9, "the_boundary's_plane_is": "no mirror or glide plane", "disturbed_atoms_per_nm2": 27.3, "net_bonds_missing_per_nm2": 12.1, "shortest_distances_A": {"bicrystal": {"Mo–Mo": 2.47}, "bulk": {"Mo–Mo": 2.73}}}, "structure_at_3.04_guests_per_nm2": {"guest's_place_among_the_atoms_between_counted_from_0": 22, "repeat_in_the_plane_A": [[4.4559, 0.0, 0.0], [-2.2279, 7.3892, 0.0]], "lower_crystal": {"fills_the_heights_below_A": 3.893, "vectors_A": [[-4.4559, 0.0, 0.0], [-2.2279, -7.3892, 0.0], [0.0, -2.687, 0.475]], "atoms_A": [["Mo", 1.114, 3.737, 6.981]]}, "atoms_between_A": [["Mo", 1.114, 5.081, 4.123], ["Mo", 1.114, 2.391, 4.602], ["Mo", -1.114, 7.09, 5.08], ["Mo", -1.114, 4.401, 5.55], ["Mo", 3.342, 1.718, 6.027], ["Mo", 1.114, 6.412, 6.508], ["Mo", 1.114, 3.726, 6.976], ["Mo", 1.114, 1.037, 7.452], ["Mo", -1.114, 5.731, 7.936], ["Mo", 3.342, 3.05, 8.401], ["Mo", 3.342, 0.374, 8.872], ["Mo", 1.114, 5.056, 9.372], ["Mo", 1.114, 2.396, 9.82], ["Mo", -1.114, 7.086, 10.286], ["Mo", -1.114, 4.403, 10.844], ["Mo", 3.342, 1.753, 11.242], ["Mo", 1.114, 6.432, 11.609], ["Mo", 1.114, 3.688, 12.294], ["Mo", 1.114, 1.071, 12.59], ["Mo", -1.113, 5.74, 13.208], ["Mo", 3.341, 2.884, 13.931], ["Mo", 3.342, 0.352, 13.936], ["S", 1.115, 5.318, 14.015], ["Mo", 1.113, 0.95, 15.294], ["Mo", 1.112, 3.558, 15.621], ["Mo", 1.112, 6.296, 16.251], ["Mo", 3.34, 1.613, 16.624], ["Mo", -1.116, 4.255, 17.03], ["Mo", -1.116, 6.95, 17.564], ["Mo", 1.112, 2.264, 18.048], ["Mo", 1.112, 4.941, 18.497], ["Mo", 3.34, 0.265, 19.007], ["Mo", 3.34, 2.948, 19.445], ["Mo", -1.116, 5.619, 19.93], ["Mo", 1.112, 0.921, 20.397], ["Mo", 1.112, 3.613, 20.873], ["Mo", 1.111, 6.296, 21.363], ["Mo", 3.339, 1.599, 21.846], ["Mo", -1.117, 4.282, 22.302], ["Mo", -1.117, 6.97, 22.786], ["Mo", 1.111, 2.273, 23.262]], "upper_crystal": {"fills_the_heights_above_A": 23.493, "vectors_A": [[4.4559, 0.0, 0.0], [2.2279, 7.3892, 0.0], [0.0, 2.687, 0.475]], "atoms_A": [["Mo", 1.111, 3.619, 20.88]]}}, "run_times": ["r²SCAN relaxation between two leads, in our DFT code (70 atoms): 14 s on one H200.", "r²SCAN relaxation of a bicrystal and its third vector, in our DFT code, 2 runs (168 to 169 atoms): 177 to 791 s each on 32 vCPUs (AMD EPYC, Intel Xeon).", "r²SCAN relaxation between two leads, in our DFT code, 2 runs (71 to 211 atoms): 277 to 1,177 s each on 32 vCPUs (Intel Xeon).", "r²SCAN transmission in our DFT code (313 atoms): 834 s on one H100.", "PBEsol transmission in our DFT code (313 atoms): 777 s on one H100.", "LAK transmission in our DFT code (313 atoms): 923 s on one H100.", "r²SCAN transmission in our DFT code, 2 runs (104 to 105 atoms): 1,622 to 2,687 s each on 32 vCPUs (Intel Xeon).", "PBEsol transmission in our DFT code, 2 runs (104 to 105 atoms): 1,150 to 1,370 s each on 32 vCPUs (AMD EPYC, AMD EPYC 9755).", "LAK transmission in our DFT code, 2 runs (104 to 105 atoms): 2,989 to 3,671 s each on 32 vCPUs (Intel Xeon).", "r²SCAN relaxation of a bicrystal and its third vector, in our DFT code, 2 runs (56 to 57 atoms): 43 to 282 s each on 16 vCPUs (AMD EPYC, Intel Xeon)."]}